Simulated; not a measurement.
{"material": "amorphous Sb₂₀Se₈₀", "family": "selector and phase-change alloys", "design": {"base": "Se", "second": "Sb", "second_percent": 20, "third": null, "third_percent": 0, "fourth": null, "fourth_percent": 0}, "nominal_atomic_percent": {"Sb": 20.0, "Se": 80.0}, "method": "One cell of this glass, which learned potentials quenched from the melt and DFT then relaxed. One cell's values scatter about the glass's. The melts were cooled under a load, which was chosen to bring six trial glasses near their measured densities. So fast a quench leaves more disorder than a real glass has, and the composition may really crystallise or unmix. VASP then calculated the cells in r²SCAN+rVV10 at one k-point, without spin. A cell counts as relaxed if no force is over 0.15 eV/Å. A learned potential proposes how the ions follow a strain or a field, and directions in which it slides are pinned. That can leave one cell's modulus a fifth too high. The moduli are Voigt's averages, an upper bound. Neighbours are counted within 0.4 Å of the sum of their covalent radii but not across four-membered rings, and their means are over the atoms. The mean bond length averages each kind of bond's median. The formation energy is from the elements' crystals and molecules, whose runs had their own cutoff and k-meshes, with no correction. The electrons' responses are plain r²SCAN's. The spectrum is of independent electrons on a finer mesh, with the empty bands raised by HSE06's shift. Tauc's line is fitted where α is 100,000 to 400,000 per cm. The index is at 1550 nm, from that spectrum alone. The index leaves out the defects' absorption, below the Tauc gap or under 0.25 eV in r²SCAN. A nearly gapless cell's index can be a fifth from the others'.", "check_against_measurements": {"summary": "Against measurements on chalcogenide films and glasses, this method's mean error, and its root-mean-square error in a change, were: density 3% low and 4% (32 cases, and 1 with no value); Young's modulus 14% low and 20% (32 cases); index 7% high and 11% (18 cases); dielectric constant κ 4% high and 24% (8 cases, and 2 with no value); Tauc gap 22% low and 29% (27 cases). Over amorphous materials of all sorts, they were 1% high and 2% for 50 bond lengths, and 1% high and 13% for 53 coordination numbers. Between like materials the Tauc gap did no better than predicting no change. There were too few cases to judge dielectric constant κ. No formation energy or thermal conductivity was compared.", "properties": {"density": {"bar": "met", "least_change_taken_as_resolved": "10%"}, "Young's modulus": {"bar": "missed, with an error in a change of 20%, against a bar of 13% and 44% for predicting no change", "least_change_taken_as_resolved": "22%"}, "refractive index": {"bar": "missed, with an error in a change of 11%, against a bar of 3.5% and 22% for predicting no change", "least_change_taken_as_resolved": "13%"}, "mean bond length": {"bar": "missed, with an error in a change of 2.7% among films, against a bar of 2% and 22% for predicting no change", "least_change_taken_as_resolved": "4%"}, "mean coordination number": {"bar": "missed, with an error in a change of 13% (15% among films), against a bar of 10% and 69% for predicting no change", "least_change_taken_as_resolved": "17%"}}, "failed": {"Tauc gap, between like materials": "an error in a change of 29%, against a bar of 9% and 24% for predicting no change"}}, "atoms_in_the_cell": {"Sb": 20, "Se": 80}, "density_g_per_cm3": 4.792, "youngs_modulus_gpa": 18.311, "mean_bond_length_angstrom": 2.523, "formation_energy_ev_per_atom": -0.031, "bulk_modulus_gpa": 13.656, "shear_modulus_gpa": 7.172, "failures": [], "structure_from_the_learned_potential": {"cubic_cell_side_angstrom": 14.347, "positions_angstrom": {"Sb": [[12.537, 2.855, 3.723], [13.584, 7.418, 0.501], [10.167, 4.867, 6.534], [11.034, 4.524, 0.487], [10.641, 5.025, 10.95], [6.128, 11.698, 10.992], [9.198, 7.913, 8.748], [7.129, 3.302, 13.938], [3.72, 5.199, 2.151], [8.964, 14.101, 7.998], [12.143, 9.895, 3.344], [12.207, 6.457, 3.778], [13.112, 7.364, 9.113], [0.749, 7.606, 5.231], [7.502, 13.077, 14.285], [13.054, 1.353, 7.03], [0.609, 13.387, 1.995], [1.982, 11.248, 6.846], [3.601, 7.519, 7.796], [4.002, 4.842, 12.274]], "Se": [[8.591, 5.261, 9.177], [13.15, 11.74, 5.044], [2.411, 13.876, 10.065], [1.78, 2.853, 9.663], [1.262, 2.767, 7.413], [10.821, 14.232, 5.956], [12.591, 4.831, 9.153], [4.789, 7.524, 2.852], [11.86, 11.59, 1.393], [2.671, 0.644, 1.898], [7.518, 9.068, 13.174], [4.406, 0.998, 8.183], [4.007, 8.925, 11.853], [13.899, 10.117, 6.587], [14.063, 5.325, 2.364], [13.906, 13.381, 7.87], [11.555, 0.757, 10.447], [10.137, 4.885, 3.764], [1.748, 11.897, 3.826], [5.086, 3.45, 3.69], [12.698, 5.311, 13.041], [6.135, 2.547, 7.821], [6.025, 3.373, 11.589], [3.006, 9.045, 5.633], [10.75, 7.661, 10.915], [9.881, 1.866, 9.173], [7.476, 1.24, 6.429], [14.151, 1.003, 4.736], [5.231, 7.242, 10.77], [2.111, 10.037, 9.182], [4.287, 5.673, 6.059], [7.953, 7.553, 4.752], [10.667, 13.005, 11.16], [3.892, 8.471, 14.159], [10.448, 13.18, 2.437], [5.665, 5.382, 0.223], [0.893, 6.549, 7.614], [3.451, 4.519, 9.567], [10.539, 2.071, 13.836], [1.393, 11.877, 0.029], [12.246, 0.942, 0.592], [2.866, 2.565, 13.046], [8.152, 0.549, 12.164], [9.212, 11.884, 4.011], [11.707, 11.22, 9.969], [7.045, 6.918, 2.635], [12.698, 9.385, 13.223], [14.011, 0.525, 13.392], [5.222, 13.158, 4.503], [10.279, 1.916, 4.825], [13.879, 12.519, 13.091], [13.048, 4.41, 5.74], [0.099, 9.182, 2.455], [7.574, 7.482, 11.451], [10.298, 10.606, 8.246], [8.908, 5.284, 13.577], [0.067, 14.247, 9.992], [1.014, 3.372, 14.194], [10.925, 7.381, 6.788], [2.168, 6.891, 0.035], [6.437, 9.927, 5.85], [11.116, 7.513, 1.472], [0.446, 7.108, 11.133], [8.426, 10.964, 12.084], [1.49, 2.624, 2.117], [0.235, 9.324, 11.846], [6.869, 14.15, 10.338], [6.019, 8.878, 7.879], [4.015, 11.744, 3.068], [7.721, 1.133, 2.839], [5.242, 11.982, 6.523], [2.323, 5.402, 4.721], [2.918, 1.145, 6.453], [2.744, 11.714, 10.812], [7.303, 3.449, 2.952], [8.416, 10.146, 2.667], [6.597, 10.89, 1.418], [6.048, 0.487, 1.307], [7.605, 5.782, 6.218], [5.172, 12.531, 13.232]]}}, "structure_relaxed_by_dft": {"cubic_cell_side_angstrom": 14.475, "positions_angstrom": {"Sb": [[13.008, 2.604, 3.536], [13.567, 7.46, 0.623], [9.926, 5.17, 7.114], [11.159, 4.511, 0.51], [10.737, 5.122, 10.971], [6.189, 11.961, 11.256], [9.316, 8.47, 9.159], [7.078, 3.021, 13.887], [4.025, 5.255, 2.226], [8.945, 0.205, 7.761], [11.987, 9.924, 3.292], [12.473, 6.226, 4.085], [13.229, 7.526, 9.141], [0.703, 7.896, 5.119], [7.614, 13.046, 0.156], [12.992, 1.046, 7.041], [0.725, 13.493, 1.953], [2.073, 11.34, 6.799], [3.519, 7.672, 7.791], [3.882, 4.739, 12.411]], "Se": [[8.581, 5.361, 9.35], [13.284, 11.69, 4.951], [2.447, 13.897, 9.864], [1.805, 2.823, 9.586], [1.367, 2.694, 7.341], [10.838, 14.376, 5.977], [12.599, 4.995, 9.072], [5.015, 7.587, 2.946], [11.968, 11.734, 1.429], [2.77, 0.69, 1.946], [7.439, 9.079, 13.308], [4.636, 1.061, 8.09], [3.953, 9.117, 12.098], [14.027, 10.053, 6.48], [14.178, 5.459, 2.286], [13.893, 13.242, 7.915], [11.662, 0.705, 10.518], [10.285, 4.807, 3.829], [1.86, 11.947, 3.742], [5.352, 3.535, 3.669], [12.791, 5.48, 13.211], [6.181, 2.838, 8.069], [5.992, 3.504, 11.575], [3.083, 9.152, 5.602], [10.893, 7.735, 11.15], [10.013, 1.943, 9.383], [7.772, 2.175, 6.471], [14.141, 0.622, 4.745], [4.997, 7.399, 10.942], [1.997, 10.121, 9.153], [4.28, 5.715, 6.154], [8.098, 7.615, 4.85], [10.698, 13.23, 11.516], [3.574, 8.458, 14.343], [10.392, 13.327, 2.318], [5.653, 5.327, 0.155], [0.713, 6.699, 7.467], [3.278, 4.686, 9.664], [10.774, 2.079, 13.923], [1.485, 12.005, 14.425], [12.39, 0.78, 0.49], [2.724, 2.434, 13.094], [8.257, 0.719, 12.452], [9.35, 12.13, 4.073], [11.875, 11.431, 10.537], [7.291, 7.089, 2.697], [12.943, 9.379, 13.357], [14.17, 0.468, 13.399], [5.303, 13.203, 4.479], [10.625, 2.523, 4.718], [14.054, 12.589, 13.165], [13.715, 4.281, 5.427], [14.365, 9.317, 2.422], [7.345, 7.38, 11.77], [10.731, 10.76, 8.624], [8.936, 4.973, 13.664], [0.116, 14.201, 9.965], [0.97, 3.333, 14.324], [10.705, 7.698, 7.049], [1.855, 6.904, 14.335], [6.462, 10.058, 6.008], [11.146, 7.527, 1.597], [0.49, 7.131, 11.082], [8.458, 10.892, 12.137], [1.62, 2.691, 2.137], [0.32, 9.296, 11.984], [6.924, 14.402, 10.674], [5.946, 8.932, 7.97], [4.147, 11.76, 3.031], [7.965, 1.165, 2.968], [5.17, 12.085, 6.563], [2.461, 5.323, 4.776], [3.136, 1.216, 6.355], [2.751, 11.766, 10.736], [7.521, 3.465, 2.728], [8.588, 10.229, 2.935], [6.776, 10.87, 1.583], [6.232, 0.282, 1.616], [7.506, 5.756, 6.151], [5.25, 12.604, 13.581]]}}, "run_times": ["melt and quench on a learned NEP in LAMMPS, and an anneal on PET-MAD-S 1.6, 6 runs (100 atoms): 1,118 to 1,157 s each on 4 vCPUs (AMD EPYC).", "r²SCAN+rVV10 relaxation in VASP, 6 runs (100 atoms): 1,030 to 1,929 s each on 16 vCPUs (AMD EPYC, Intel Xeon).", "r²SCAN response to a field in VASP, 3 runs (100 atoms): 2,353 to 4,816 s each on 16 vCPUs (AMD EPYC).", "r²SCAN+rVV10 force constants in VASP, 3 runs (100 atoms): 461 to 782 s each on 16 vCPUs (AMD EPYC, Intel Xeon).", "r²SCAN+rVV10 elastic constants in VASP, 5 runs (100 atoms): 783 to 1,326 s each on 16 vCPUs (AMD EPYC, Intel Xeon).", "HSE06 levels in VASP, 4 runs (100 atoms): 154 to 1,240 s each on 16 vCPUs (AMD EPYC).", "r²SCAN optical spectrum in VASP, 4 runs (100 atoms): 406 to 782 s each on 16 vCPUs (AMD EPYC, Intel Xeon).", "r²SCAN response to a field in VASP, with no result: 93 s on 16 vCPUs (AMD EPYC).", "r²SCAN+rVV10 elastic constants in VASP, with no result: 1,143 s on 16 vCPUs (AMD EPYC)."]}